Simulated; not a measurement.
{"formula": "CaCu3Ga2Ta2O12", "space_group": "Pn-3", "property": "relaxed structure and formation energy", "method": {"name": "r²SCAN+U (U = 3 eV on Cu)", "program": "dft", "known_error": "On oxides, oxysalts and halides of mono- and divalent Cu in our tests, each left out of the fit of its elements' energies, it missed measured formation enthalpies by 0.02 eV per atom on average. Its competing phases and elements may have used any of our builds. Put on one zero, their energies agreed within 0.13 meV per atom in nine of ten, but about one magnetic run in fifty ended in another state."}, "notes": ["A learned potential took the relaxation's first steps, and DFT finished it. No distortion of lower symmetry was looked for, except any that an order of spins or orbitals brings, so the crystal may be unstable against one.", "The values with spin–orbit coupling rest on a further run, with no atom moved and the spins started along c. All the others leave it out.", "The hull is built from a list of measured and predicted phases of these elements, in the same method. Most of those were relaxed by a learned potential and then loosely by DFT, which in a few left the potential's cell as it was.", "The energies of the metals with a U, and of O₂, F₂ and Cl₂, each have a shift that is fitted to measured formation enthalpies.", "In our tests on ten oxides and oxychlorides of divalent Cu, the gap in r²SCAN with a U missed measured ones by 0.4 eV on average, and was from 1.0 too narrow to 0.4 too wide.", "r²SCAN+U can choose the wrong magnetic order, or give one to a crystal that really has none."], "caution": "Some of these results are doubtful; see the notes after them.", "structure": {"origin_choice": 2, "cell": {"a": 7.462}, "sites": [["Ca", "2a", 0.25, 0.25, 0.25], ["Cu", "6d", 0.25, 0.75, 0.75], ["Ga", "4b", 0, 0, 0], ["Ta", "4c", 0.5, 0.5, 0.5], ["O", "24h", 0.0537, 0.5724, 0.7497]], "relaxed_in": "r²SCAN+U (U = 3 eV on Cu)", "before_relaxation": {"source": "a calculated one from the Open Quantum Materials Database", "space_group": "Pn-3", "origin_choice": 2, "cell": {"a": 7.468}, "sites": [["Ca", "2a", 0.25, 0.25, 0.25], ["Cu", "6d", 0.25, 0.75, 0.75], ["Ga", "4b", 0, 0, 0], ["Ta", "4c", 0.5, 0.5, 0.5], ["O", "24h", 0.0545, 0.5736, 0.7496]]}}, "values": {"formation_energy_eV_per_atom": -2.278, "energy_above_hull_meV_per_atom": 35, "band_gap_eV": 2.28, "gap_is_direct": true, "least_direct_gap_eV": 2.28, "density_g_per_cm3": 7.39, "volume_Å3_per_atom": 10.39, "magnetic_order": "antiferromagnetic", "kind_of_order_is_decided_in_this_method": true, "net_moment_μB_per_formula_unit": 0.0, "formation_energy_with_spin_orbit_eV_per_atom": -2.277, "band_gap_with_spin_orbit_eV": 2.28, "dimensions_of_bonding": 3, "is_polar": false, "nearest_neighbours_Å": {"Cu–O": 1.98, "Ga–O": 1.98, "Ta–O": 1.99, "Ca–O": 2.63}, "neighbours": {"Ca": "12 O at 2.63 Å [CaO₁₂ icosahedron]", "Cu": "8 O (4 at 1.98 and 4 at 2.82 Å) [CuO₄ square, angles 84 to 96°; 4 more O at 3.31 Å]", "Ga": "6 O at 1.98 Å [GaO₆ octahedron]", "Ta": "6 O at 1.99 Å [TaO₆ octahedron]", "O": "2 Cu at 1.98 and 2.82 Å, 1 Ga at 1.98 Å, 1 Ta at 1.99 Å and 1 Ca at 2.63 Å"}, "shortest_distances_of_other_pairs_Å": {"Ca–Ga": 3.23, "Ca–Ta": 3.23, "Cu–Ga": 3.23, "Cu–Ta": 3.23, "Ca–Cu": 3.73, "Cu–Cu": 3.73, "Ga–Ta": 3.73}, "lowest_mixture_of_other_formulas": [{"formula": "CaTa2O6", "space_group": "Pnma", "share_of_atoms": 0.45, "formation_energy_eV_per_atom": -3.389, "structure_is_from": "the Materials Project"}, {"formula": "CuO", "space_group": "C2/c", "share_of_atoms": 0.3, "formation_energy_eV_per_atom": -0.813, "structure_is_from": "the Materials Project"}, {"formula": "Ga2O3", "space_group": "C2/m", "share_of_atoms": 0.25, "formation_energy_eV_per_atom": -2.176, "structure_is_from": "the Materials Project"}], "energy_above_that_mixture_meV_per_atom": 35}, "notes_on_the_results": {"notes": ["The lowest orders that were compared lie within 1 meV per magnetic atom of each other, so in this method the crystal would order only below about 10 K, if at all, unless other pairs of spins couple more strongly.", "Through its 12 O, Ca shares faces with 4 Ga and 4 Ta, edges with 6 Cu, and corners with 12 Cu. Through its 8 O, Cu shares edges with 2 Ca, 4 Cu, 4 Ga and 4 Ta, and corners with 4 Ca. Through its 6 O, Ga shares faces with 2 Ca, edges with 6 Cu, and corners with 6 Ta. Through its 6 O, Ta shares faces with 2 Ca, edges with 6 Cu, and corners with 6 Ga.", "The formation energy is relative to fcc Ca, Cu's fitted energy, α-Ga, bcc Ta and O₂'s fitted energy.", "Another structure of this formula, one from the Materials Project in space group P-1, lies 9 meV per atom above the crystal.", "Occupations of the d shells' natural orbitals, out of 1 for each spin, with U = 3 eV on Cu: Cu, majority 1.00 × 3, 0.99 × 2 and minority 1.00 × 3, 0.98, 0.34.", "The electrons with a U may settle in several states, and this is the lowest that a search found in this cell.", "The band gap is direct, at M."]}, "run_times": {"relaxation_and_ground_state": ["The learned potential PET-MAD, first guess at the structure, which DFT may not use (40 atoms): 9 s on 4 vCPUs (AMD EPYC).", "r²SCAN+U single point, 8 runs (40 atoms): from 10 s (3×3×3 k-mesh, light settings) to 28 s (3×3×3 k-mesh, spin-polarised, light settings) on 4 vCPUs (AMD EPYC), summing to 3.0 min.", "r²SCAN+U single point, 11 runs (spin-polarised): from 10 s (40 atoms, 3×3×3 k-mesh, light settings) to 59 s (40 atoms, 5×5×5 k-mesh) on 16 vCPUs (AMD EPYC), summing to 3.9 min.", "r²SCAN+U search for the lowest filling of the orbitals, 2 runs (40 atoms, 2×2×2 k-mesh, spin-polarised, light settings): 30 to 64 s each on 4 vCPUs (AMD EPYC).", "r²SCAN+U relaxation (40 atoms, 3×3×3 k-mesh, spin-polarised, 6 steps): 16 s on 16 vCPUs (AMD EPYC).", "r²SCAN+U single point with band energies, 3 runs (40 atoms, spin-polarised): from 21 s (3×3×3 k-mesh, bands at 9 k-points) to 50 s (5×5×5 k-mesh, bands at 16 k-points) on 16 vCPUs (AMD EPYC), summing to 2.0 min.", "r²SCAN+U+SOC single point with band energies (40 atoms, 3×3×3 k-mesh, bands at 9 k-points): 75 s on 16 vCPUs (AMD EPYC).", "Together these used 2.3 vCPU-hours."]}}